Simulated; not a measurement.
{"formula": "LaNi2Al", "space_group": "R-3m", "property": "plasma frequency and Fermi velocity", "method": {"name": "r²SCAN", "program": "The DFT code and BoltzTraP2 26.3.1", "known_error": "In our tests on 28 metals, its plasma frequencies missed the measured ones by 13% in the median and were mostly too high, most of all in the magnets Fe and FeSn, at 1.7 and 2.6 times the measured."}, "notes": ["BoltzTraP2 interpolated the bands from 786 irreducible k-points. The sums over the Fermi surface are at 300 K, without spin–orbit coupling. The plasma frequency is Drude's, unscreened. All electrons are taken to have one mean free path λ, which isn't calculated. Correlations that make electrons heavier are left out."], "caution": "The crystal's structure or ground state is in some doubt; see the notes after the results.", "values": {"plasma_frequency_eV": 4.72, "rms_fermi_velocity_1e5_m_per_s": 4.86, "resistivity_times_mean_free_path_1e-16_ohm_m2": 11.7, "lowest_plasma_frequency_eV": 3.62, "highest_plasma_frequency_eV": 5.19, "resistivity_times_mean_free_path_along_best_axis_1e-16_ohm_m2": 10.1, "resistivity_times_mean_free_path_along_worst_axis_1e-16_ohm_m2": 17.1}, "structure": {"cell": {"a": 4.188, "c": 14.568}, "sites": [["La", "3a", 0, 0, 0], ["Ni", "6c", 0, 0, 0.1948], ["Al", "3b", 0, 0, 0.5]], "relaxed_in": "r²SCAN", "starting_structure": "a calculated one from the Alexandria database"}, "ground_state": {"method": "r²SCAN", "program": "dft", "energy_above_hull_meV_per_atom": 0, "magnetic_order": "none"}, "notes_on_the_results": {"notes": ["The plasma frequency is 5.19 eV in the ab plane and 3.62 along c, with a root mean square of 4.72. On their own k-mesh, these sums have 0.67 states per eV and atom at the Fermi level.", "The resistivity times λ is 10.1 × 10⁻¹⁶ Ω m² in the ab plane and 17.1 along c, with a harmonic mean of 11.7.", "The remaining notes are on the crystal's structure and ground state.", "Learned potentials relaxed some other structures of this formula and put them higher, and DFT didn't calculate them, so one may still be lower."]}, "run_times": {"this_property": ["r²SCAN single point with band energies, 4 runs (4 atoms, 675 k-points): from 12 s (bands at 146 k-points) to 18 s (bands at 320 k-points) on 4 vCPUs (AMD EPYC), summing to 62 s.", "r²SCAN single point with band energies (4 atoms, 675 k-points, bands at 786 k-points): 8 s on 16 vCPUs (AMD EPYC).", "BoltzTraP2, band interpolation and Boltzmann transport, 3 runs (4 atoms, 4 bands): from 6 s (146 irreducible k-points) to 8 s (786 irreducible k-points) on 4 vCPUs (Intel Xeon), summing to 20 s.", "Together these used 7.6 vCPU-minutes."]}}